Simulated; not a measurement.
{"formula": "MnPd5Al", "space_group": "P4/mmm", "property": "relaxed structure and formation energy", "method": {"name": "r²SCAN", "program": "dft", "known_error": "On magnetic metals in our tests, it missed measured formation enthalpies by 0.08 eV per atom and volumes by 2% on average. Its competing phases and elements may have used any of our builds. Put on one zero, their energies agreed within 0.13 meV per atom in nine of ten, but about one magnetic run in fifty ended in another state."}, "notes": ["A learned potential took the relaxation's first steps, and DFT finished it. No distortion of lower symmetry was looked for, except any that an order of spins or orbitals brings, so the crystal may be unstable against one.", "The hull is built from a list of measured and predicted phases of these elements, in the same method. Most of those were relaxed by a learned potential and then loosely by DFT, which in a few left the potential's cell as it was.", "In our tests the cohesive energies of 22 transition metals missed by 0.4 eV per atom on average, and a compound carries its elements' errors in proportion.", "The states at the Fermi level are averaged over about 0.1 eV.", "A label such as Pd1 counts that element's sites, in the structure's order.", "The formation energy is relative to antiferromagnetic δ-Mn (lower in r²SCAN than its usual form), fcc Pd (ferromagnetic in r²SCAN, unlike the real metal; the moments lower that metal by about 10 meV per Pd atom) and fcc Al.", "Our list of phases has no other structure of this formula, so none was compared.", "r²SCAN can give a metal moments that are too large, or that the real one lacks, and can choose the wrong order."], "structure": {"cell": {"a": 3.99, "c": 6.785}, "sites": [["Mn", "1a", 0, 0, 0], ["Pd", "1c", 0.5, 0.5, 0], ["Pd", "4i", 0, 0.5, 0.2819], ["Al", "1d", 0.5, 0.5, 0.5]], "relaxed_in": "r²SCAN", "before_relaxation": {"source": "a calculated one from the Alexandria database", "space_group": "P4/mmm", "cell": {"a": 4.006, "c": 6.867}, "sites": [["Mn", "1a", 0, 0, 0], ["Pd", "1c", 0.5, 0.5, 0], ["Pd", "4i", 0, 0.5, 0.2815], ["Al", "1d", 0.5, 0.5, 0.5]]}}, "values": {"formation_energy_eV_per_atom": -0.479, "energy_above_hull_meV_per_atom": 88, "cohesive_energy_eV_per_atom": 4.38, "band_gap_eV": 0.0, "states_at_fermi_level_per_eV_per_atom": 0.38, "unenhanced_sommerfeld_coefficient_mJ_per_K2_per_mol_of_atoms": 0.89, "density_g_per_cm3": 9.44, "volume_Å3_per_atom": 15.43, "magnetic_order": "antiferromagnetic", "kind_of_order_is_decided_in_this_method": true, "net_moment_μB_per_formula_unit": 0.0, "dimensions_of_bonding": 3, "is_polar": false, "nearest_neighbours_Å": {"Pd–Al": 2.48, "Mn–Pd": 2.76, "Pd–Pd": 2.76}, "neighbours": {"Mn": "12 Pd (8 at 2.76 and 4 at 2.82 Å) [cuboctahedron]", "Pd1": "8 Pd at 2.76 Å and 4 Mn at 2.82 Å [cuboctahedron]", "Pd2": "2 Al at 2.48 Å (107° apart), 2 Mn at 2.76 Å and 7 Pd (2 at 2.76, 4 at 2.82 and 1 at 2.96 Å)", "Al": "8 Pd at 2.48 Å [cube]"}, "shortest_distances_of_other_pairs_Å": {"Mn–Mn": 3.99, "Al–Al": 3.99}, "lowest_mixture_of_other_formulas": [{"formula": "Pd13Al5", "space_group": "C2/m", "share_of_atoms": 0.514, "formation_energy_eV_per_atom": -0.714, "structure_is_by_analogy": true}, {"formula": "MnPd2", "space_group": "Pnma", "share_of_atoms": 0.257, "formation_energy_eV_per_atom": -0.454, "structure_is_from": "the Materials Project"}, {"formula": "MnPd3", "space_group": "I4/mmm", "share_of_atoms": 0.229, "formation_energy_eV_per_atom": -0.364, "structure_is_from": "the Materials Project"}], "energy_above_that_mixture_meV_per_atom": 88}, "run_times": {"relaxation_and_ground_state": ["The learned potential PET-OMat, first guess at the structure, which DFT may not use (7 atoms): 8 s on 4 vCPUs (Intel Xeon).", "r²SCAN single point, 9 runs (spin-polarised): from 12 s (7 atoms, 96 k-points) to 28 s (7 atoms, 810 k-points) on 4 vCPUs (Intel Xeon), summing to 2.9 min.", "r²SCAN single point, 3 runs (14 atoms, spin-polarised): from 6 s (400 k-points) to 8 s (250 k-points, light settings) on 16 vCPUs (AMD EPYC), summing to 21 s.", "r²SCAN relaxation, 3 runs (spin-polarised): from 12 s (7 atoms, 384 k-points, 7 steps) to 20 s (7 atoms, 810 k-points, 4 steps) on 16 vCPUs, summing to 49 s.", "r²SCAN single point (14 atoms, 400 k-points, spin-polarised): 54 s on 16 vCPUs (AMD EPYC).", "r²SCAN relaxation (14 atoms, 400 k-points, spin-polarised, 5 steps): 6.5 min on 16 vCPUs (Intel Xeon).", "r²SCAN single point with band energies (14 atoms, 400 k-points, bands at 123 k-points, spin-polarised): 20 s on 16 vCPUs (AMD EPYC).", "Together these used 2.6 vCPU-hours."]}}